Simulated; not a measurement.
{"formula": "LaBr3", "space_group": "P6_3/m", "property": "the band gap in LAK, TASK, mTASK or HLE17, semilocal stand-ins for a hybrid", "method": {"name": "a meta-GGA made for gaps, starting from the crystal as relaxed in r²SCAN+rVV10", "program": "VASP 6.6.1", "settings": {"functional": "TASK"}, "run_in": "TASK", "in_general": "Each meta-GGA is self-consistent on the ground state's structure and magnetic order, without spin–orbit coupling. In our tests against measured gaps, mean errors for s–p semiconductors and wide-gap insulators were: TASK +0.1 and −0.5 eV, mTASK +0.4 and +0.5, LAK −0.2 and −2.4, HLE17 −0.3 and −1.7, and r²SCAN −0.6 and −2.5. All were low for oxides with empty d shells, and TASK averaged −0.7 in oxides and fluorides. VASP gives the levels, and our own scripts find the band edges. Any check in GPAW calls Libxc through a wrapper of our own for LAK and HLE17, and makes some of its PAW files afresh."}, "structure": {"cell": {"a": 7.964, "c": 4.509}, "sites": [["La", "2c", "1/3", "2/3", 0.25], ["Br", "6h", 0.3841, 0.086, 0.25]], "relaxed_in": "r²SCAN+rVV10", "starting_structure": "a measured one from the Crystallography Open Database"}, "values": {"band_gap_in_TASK_in_eV": 4.07, "excess_of_the_least_direct_gap_over_the_band_gap_in_TASK_in_eV": 0.08}, "notes_on_the_results": {"notes": ["Band gap in TASK, by VASP, on the structure that r²SCAN+rVV10 gave: 4.07 eV, indirect, from Γ to A. The least direct gap is 4.16 eV, at Γ.", "Band gap in r²SCAN+rVV10 itself, by our DFT code in the ground state: 3.61 eV, direct, at Γ."]}, "run_times": {"this_calculation": ["VASP, TASK ground state and band-edge search (8 atoms, 45 k-points): 3.2 min on 16 vCPUs (Intel Xeon)."]}}